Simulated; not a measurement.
{"formula": "Ru2NbAl", "space_group": "Fm-3m", "property": "vacancy", "of": {"defect": "Ru vacancy", "charge": 0}, "method": {"name": "r²SCAN supercell, relaxed in a fixed cell", "program": "dft", "known_error": "In 25 pure metals the vacancy's energy was 0.3 eV from the measured one on average and up to 1.1 eV off; no alloy or metallic compound was checked, and of magnetic compounds only two oxides, whose O vacancies were 0.3 and 0.9 eV too high."}, "notes": ["It is in a supercell of 64 atoms that repeats every 10.7 Å.", "In the compound the chemical potential of Ru is at most its element's, and wherever it is lower, the vacancy costs less by as much."], "caution": "Some of these results are doubtful; see the notes after them.", "structure": {"cell": {"a": 6.154}, "sites": [["Ru", "8c", 0.25, 0.25, 0.25], ["Nb", "4a", 0, 0, 0], ["Al", "4b", 0.5, 0.5, 0.5]], "relaxed_in": "r²SCAN", "starting_structure": "a measured one from the Crystallography Open Database"}, "values": {"formation_energy_with_its_atom_put_in_its_element_eV": 2.73, "the_same_with_no_atom_moved_eV": 3.08, "element_as": "hcp Ru (space group P6_3/mmc)", "change_of_net_moment_muB": 0.0}, "ground_state": {"method": "r²SCAN", "program": "dft", "energy_above_hull_meV_per_atom": 0, "magnetic_order": "none"}, "notes_on_the_results": {"notes": ["Relaxing moves the nearest atoms: 4 Nb by 0.13 Å inwards; 4 Al by 0.01 Å inwards; 6 Ru by 0.01 Å outwards.", "The defect shifts the Fermi level of so small a cell, so the energy can lie 0.5 eV above a lone defect's.", "A learned potential (PET-OMat) gave DFT its first guess, and found no other low minimum by pushing the atoms around this vacancy."]}, "run_times": {"this_property": ["The learned potential PET-OMat, relaxations of a supercell with a vacancy (63 atoms, 1 defect position): 17 s on 16 vCPUs (Intel Xeon).", "r²SCAN relaxation in a fixed cell, 2 runs (3×3×3 k-mesh, 4 steps): 21 s (63 atoms) and 24 s (64 atoms) on 16 vCPUs (AMD EPYC).", "r²SCAN single point, 4 runs (63 atoms): from 17 s (3×3×3 k-mesh) to 58 s (6×6×6 k-mesh) on 16 vCPUs (AMD EPYC), summing to 2.2 min.", "r²SCAN single point, 2 runs (4 atoms): 4 s (432 k-points) and 6 s (3,456 k-points) on 4 vCPUs (AMD EPYC).", "Together these used 52 vCPU-minutes.", "Its runs, timed or not, include those on the perfect crystal, but not any shared ones behind its element's energy."]}}